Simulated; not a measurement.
{"formula": "Tb3InN", "space_group": "Pm-3m", "property": "surface energy and work function", "of": {"face": "(1 1 1)", "termination": "half a plane of N, with Tb3In at 1.39 Å beneath it as cut"}, "method": {"name": "r²SCAN on a slab", "program": "our DFT code", "known_error": "In our r²SCAN tests, work functions were 0.2 eV too low on average and up to 0.7 (37 faces of 16 crystals), and five elements' mean surface energies within 21% of measurement; compounds' are untested."}, "notes": ["The surface stress is rough: in our test on one face of a metal, it went from 0.8 to 1.9 N/m with the mesh and the thickness.", "The cut leaves half of one plane on each side, and a face that ends in a whole plane can have very different values.", "The cut breaks 14.9 Tb–In (3.41 Å), 14.9 Tb–Tb (3.41 Å) and 7.4 Tb–N (2.41 Å) bonds per nm², for the two new faces together.", "The slab is bare and stoichiometric. A learned potential (PET-OMat) chose its cut and starting positions, from which r²SCAN relaxed it. A reconstruction may have been missed, and no other thickness was tried.", "The remaining notes are on the crystal's structure and ground state.", "Tb is calculated as trivalent, with its 4f electrons held in the core, so their moment and levels are left out. Its PAW file is pslibrary's, regenerated with an added f projector that was set by agreement with VASP."], "values": {"surface_energy_J_per_m2": 1.5, "work_function_eV": 3.88, "tensile_surface_stress_averaged_over_directions_N_per_m": 0.5, "outer_atoms_move_out_from_slab_middle_A": {"N": -0.44}}, "structure": {"cell": {"a": 4.825}, "sites": [["Tb", "3c", 0, 0.5, 0.5], ["In", "1a", 0, 0, 0], ["N", "1b", 0.5, 0.5, 0.5]], "relaxed_in": "r²SCAN", "starting_structure": "a measured one from the Crystallography Open Database", "slab": {"atoms": 60, "thickness_A": 16.7, "surface_cell": {"a": 6.82, "b": 11.82, "gamma": 90.0}}}, "ground_state": {"method": "r²SCAN", "program": "our DFT code", "energy_above_hull_meV_per_atom": 0, "magnetic_order_without_4f_moments": "none"}, "notes_on_the_results": {"notes": ["Another cut of this face gives 1.53 J/m², as the mean of its two sides."]}, "run_times": {"this_property": ["The learned potential PET-OMat, first guess at the structure, which DFT may not use (5 atoms): 10 s on 4 vCPUs (AMD EPYC).", "The learned potential PET-OMat, screening and relaxations of candidate slabs, 3 runs (at most 112 atoms): from 40 s (1 face) to 2.1 min (7 faces) on 16 vCPUs (AMD EPYC), summing to 3.6 min.", "Our DFT code, r²SCAN relaxation in a fixed cell, 5 runs (cell with vacuum): from 16 s (15 atoms, 64 k-points, 4 steps) to 2.0 min (60 atoms, 24 k-points, 6 steps) on 16 vCPUs (AMD EPYC), summing to 4.6 min.", "Our DFT code, r²SCAN single point, 4 runs: from 20 s (5 atoms, 2,016 k-points) to 64 s (15 atoms, 144 k-points, cell with vacuum) on 4 vCPUs (AMD EPYC), summing to 2.6 min.", "Our DFT code, r²SCAN single point, 5 runs: from 23 s (10 atoms, 960 k-points) to 1.8 min (60 atoms, 40 k-points, cell with vacuum) on 16 vCPUs (AMD EPYC), summing to 5.3 min.", "Together these used 3.8 vCPU-hours.", "These runs were for 5 cuts of its faces together."]}}